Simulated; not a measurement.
{"material": "Ge/Si₀.₂₈₁₂₅Ge₀.₆₅₆₂₅Sn₀.₀₆₂₅ on Si₀.₂₅Ge₀.₇₅(001)", "family": "junctions of silicon, germanium and tin", "design": {"substrate": "Si0.25Ge0.75", "face": "001", "first": "Ge", "second": "Si0.28125Ge0.65625Sn0.0625"}, "junction": "Ge/Si₀.₂₈₁₂₅Ge₀.₆₅₆₂₅Sn₀.₀₆₂₅ on Si₀.₂₅Ge₀.₇₅(001)", "substrate": "Si0.25Ge0.75", "face": "001", "method": "VASP. Each layer is strained to the substrate's lattice and relaxed in r²SCAN+rVV10. Its band edges are HSE06's, plus the shift that spin–orbit coupling gives the valence edge in r²SCAN. A superlattice of the two, relaxed in r²SCAN, lines them up. An alloy's conduction edge is the centre of its lowest unfolded valley. Its valence edge comes from the centre of its cell's three top levels, split again by the standard three-band formula, with its parents' calculated splitting under this strain and the cell's own strength of spin–orbit coupling.", "check_against_measurements": {"summary": "Against 19 measured junctions on (001), the barrier for holes missed by 0.10 eV on average, which passed narrowly. Most were measured by only one laboratory each, 17 have pure silicon as one side, and only three differ in tin, by up to 10%. The four barriers for electrons all join silicon to alloys with at most 35% germanium, so those in germanium-rich or tin alloys are unchecked, as are junctions of germanium with its tin alloys, the (110) face and the gaps.", "properties": {"barrier for holes": {"bar": "met", "least_change_taken_as_resolved": "0.2 eV"}, "barrier for electrons": {"bar": "missed, with only four measured junctions against the six needed, though those were 0.05 eV off on average", "least_change_taken_as_resolved": "0.2 eV"}}}, "limits": "The atoms are at rest and the interfaces abrupt. Each layer is taken as coherent and uniform, whether or not it could be grown so. This method's gaps are mostly too small, by up to about 0.3 eV in cubic III–V compounds, 0.5 in cubic II–VI ones and 0.9 in ZnO, so it can close a narrow gap that is really open. Against the centre of the top levels in cells of 256 atoms, in r²SCAN without spin–orbit coupling, an alloy's valence edge was mostly within 0.04 eV, but up to 0.12 too low in alloys of very unlike anions, whose highest, partly localised level lay up to 0.18 above it. The small cell also mixes the valleys, so the conduction edge can lie 0.3 eV above the cell's lowest level, and is then uncertain by about 0.1.", "definition": "A barrier is the step in energy that a carrier meets in passing from the first layer into the second, as the mean of the superlattice's two interfaces. For electrons it is the second layer's conduction edge less the first's, and for holes the first layer's valence edge less the second's.", "barriers_eV": {"HSE06": {"electrons": -0.043, "holes": 0.14}, "HSE06 with spin–orbit coupling": {"electrons": -0.043, "holes": 0.148}}, "alignment_as_calculated": "of type II, with electrons in the second layer and holes in the first, whose edges lie 0.66 eV apart, though its smaller barrier is near enough to zero for the method's error to change the type", "first_layer": {"material": "Ge", "cell": "four atoms", "unstrained_a_by_Vegards_law_A": 5.65, "mean_strain_in_plane_percent": -0.96, "strain_along_growth_axis_percent": 0.76, "mean_tensile_stress_in_plane_GPa": -1.5, "mean_bond_lengths_A": {"Ge–Ge": 2.437}, "band_gap_eV": {"HSE06": 0.8, "HSE06 with spin–orbit coupling": 0.704}, "HSE06_valleys_above_conduction_edge_eV": {"L": [0.0, 0.0, 0.0, 0.0], "Δ": [0.13, 0.13, 0.3], "Γ": [0.17], "X": [0.34, 0.34, 0.48]}, "r2SCAN_splitting_of_top_two_valence_bands_eV": 0.078, "structure_before_relaxing": {"cell_A": [[3.957, 0.0, 0.0], [0.0, 3.957, 0.0], [0.0, 0.0, 5.701]], "symbols": ["Ge", "Ge", "Ge", "Ge"], "positions_A": [[0.0, 0.0, 0.713], [1.978, 0.0, 2.138], [1.978, 1.978, 3.563], [0.0, 1.978, 4.989]]}, "structure_after_relaxing": {"cell_A": [[3.957, 0.0, 0.0], [0.0, 3.957, 0.0], [0.0, 0.0, 5.693]], "symbols": ["Ge", "Ge", "Ge", "Ge"], "positions_A": [[0.0, -0.0, 0.712], [1.978, 0.0, 2.135], [1.978, 1.978, 3.558], [-0.0, 1.978, 4.981]]}}, "second_layer": {"material": "Si0.28125Ge0.65625Sn0.0625", "cell": "one special quasirandom structure of 32 atoms", "unstrained_a_by_Vegards_law_A": 5.644, "mean_strain_in_plane_percent": -0.85, "strain_along_growth_axis_percent": 0.5, "mean_tensile_stress_in_plane_GPa": -1.2, "mean_bond_lengths_A": {"Ge–Ge": 2.44, "Ge–Sn": 2.568, "Si–Ge": 2.404, "Si–Si": 2.366, "Si–Sn": 2.531}, "band_gap_eV": {"HSE06": 0.897, "HSE06 with spin–orbit coupling": 0.808}, "HSE06_valleys_above_conduction_edge_eV": {"Δ": [0.0, 0.0, 0.07], "X": [0.11, 0.09, 0.14], "L": [0.15, 0.12, 0.14, 0.15], "Γ": [0.67]}, "splitting_of_top_two_valence_bands_from_its_parents_under_this_strain_eV": 0.07, "small_cells_own_highest_level_above_the_valence_edge_eV": 0.017, "structure_before_relaxing": {"cell_A": [[7.914, 0.0, 0.0], [0.0, 7.914, 0.0], [0.0, 0.0, 11.379]], "symbols": ["Si", "Ge", "Ge", "Ge", "Sn", "Ge", "Ge", "Si", "Si", "Ge", "Si", "Ge", "Si", "Ge", "Si", "Ge", "Ge", "Sn", "Ge", "Ge", "Ge", "Si", "Ge", "Ge", "Ge", "Ge", "Ge", "Ge", "Ge", "Ge", "Si", "Si"], "positions_A": [[0.0, 0.0, 0.711], [1.978, 0.0, 2.134], [1.978, 1.978, 3.556], [0.0, 1.978, 4.978], [0.0, 0.0, 6.401], [1.978, 0.0, 7.823], [1.978, 1.978, 9.245], [0.0, 1.978, 10.668], [0.0, 3.957, 0.711], [1.978, 3.957, 2.134], [1.978, 5.935, 3.556], [0.0, 5.935, 4.978], [0.0, 3.957, 6.401], [1.978, 3.957, 7.823], [1.978, 5.935, 9.245], [0.0, 5.935, 10.668], [3.957, 0.0, 0.711], [5.935, 0.0, 2.134], [5.935, 1.978, 3.556], [3.957, 1.978, 4.978], [3.957, 0.0, 6.401], [5.935, 0.0, 7.823], [5.935, 1.978, 9.245], [3.957, 1.978, 10.668], [3.957, 3.957, 0.711], [5.935, 3.957, 2.134], [5.935, 5.935, 3.556], [3.957, 5.935, 4.978], [3.957, 3.957, 6.401], [5.935, 3.957, 7.823], [5.935, 5.935, 9.245], [3.957, 5.935, 10.668]]}, "structure_after_relaxing": {"cell_A": [[7.914, 0.0, 0.0], [0.0, 7.914, 0.0], [0.0, 0.0, 11.345]], "symbols": ["Si", "Ge", "Ge", "Ge", "Sn", "Ge", "Ge", "Si", "Si", "Ge", "Si", "Ge", "Si", "Ge", "Si", "Ge", "Ge", "Sn", "Ge", "Ge", "Ge", "Si", "Ge", "Ge", "Ge", "Ge", "Ge", "Ge", "Ge", "Ge", "Si", "Si"], "positions_A": [[0.092, 0.014, 0.603], [1.947, -0.031, 2.105], [1.987, 1.995, 3.512], [0.017, 2.102, 4.952], [-0.021, -0.017, 6.413], [2.058, -0.028, 7.918], [1.954, 2.016, 9.244], [0.017, 1.989, 10.656], [0.003, 3.943, 0.677], [1.968, 3.987, 2.084], [1.978, 5.918, 3.509], [0.045, 5.814, 4.912], [0.02, 3.977, 6.406], [1.945, 3.988, 7.815], [2.007, 5.9, 9.246], [0.012, 5.923, 10.607], [3.868, -0.042, 0.602], [5.963, 0.001, 2.095], [5.925, 2.085, 3.592], [3.942, 1.992, 5.0], [3.978, -0.009, 6.427], [5.853, -0.032, 7.913], [5.958, 1.97, 9.247], [3.941, 2.008, 10.63], [3.958, 3.993, 0.679], [5.949, 3.963, 2.071], [5.934, 5.835, 3.589], [3.917, 5.922, 4.961], [3.934, 3.967, 6.419], [5.964, 3.988, 7.808], [5.906, 5.939, 9.245], [3.946, 5.899, 10.58]]}}, "superlattice_before_relaxing": {"cell_A": [[7.914, 0.0, 0.0], [0.0, 7.914, 0.0], [0.0, 0.0, 34.096]], "symbols": ["Ge", "Ge", "Ge", "Ge", "Ge", "Ge", "Ge", "Ge", "Ge", "Ge", "Ge", "Ge", "Ge", "Ge", "Ge", "Ge", "Ge", "Ge", "Ge", "Ge", "Ge", "Ge", "Ge", "Ge", "Ge", "Ge", "Ge", "Ge", "Ge", "Ge", "Ge", "Ge", "Ge", "Ge", "Ge", "Ge", "Ge", "Ge", "Ge", "Ge", "Ge", "Ge", "Ge", "Ge", "Ge", "Ge", "Ge", "Ge", "Si", "Ge", "Ge", "Ge", "Sn", "Ge", "Ge", "Si", "Si", "Ge", "Si", "Ge", "Si", "Ge", "Si", "Ge", "Ge", "Sn", "Ge", "Ge", "Ge", "Si", "Ge", "Ge", "Ge", "Ge", "Ge", "Ge", "Ge", "Ge", "Si", "Si", "Si", "Ge", "Ge", "Ge", "Si", "Ge", "Si", "Ge", "Ge", "Sn", "Ge", "Ge", "Ge", "Ge", "Ge", "Ge"], "positions_A": [[0.0, 0.0, 0.712], [1.978, 0.0, 2.135], [1.978, 1.978, 3.558], [0.0, 1.978, 4.981], [0.0, 0.0, 6.404], [1.978, 0.0, 7.828], [1.978, 1.978, 9.251], [0.0, 1.978, 10.674], [0.0, 0.0, 12.097], [1.978, 0.0, 13.52], [1.978, 1.978, 14.944], [0.0, 1.978, 16.367], [0.0, 3.957, 0.712], [1.978, 3.957, 2.135], [1.978, 5.935, 3.558], [0.0, 5.935, 4.981], [0.0, 3.957, 6.404], [1.978, 3.957, 7.828], [1.978, 5.935, 9.251], [0.0, 5.935, 10.674], [0.0, 3.957, 12.097], [1.978, 3.957, 13.52], [1.978, 5.935, 14.944], [0.0, 5.935, 16.367], [3.957, 0.0, 0.712], [5.935, 0.0, 2.135], [5.935, 1.978, 3.558], [3.957, 1.978, 4.981], [3.957, 0.0, 6.404], [5.935, 0.0, 7.828], [5.935, 1.978, 9.251], [3.957, 1.978, 10.674], [3.957, 0.0, 12.097], [5.935, 0.0, 13.52], [5.935, 1.978, 14.944], [3.957, 1.978, 16.367], [3.957, 3.957, 0.712], [5.935, 3.957, 2.135], [5.935, 5.935, 3.558], [3.957, 5.935, 4.981], [3.957, 3.957, 6.404], [5.935, 3.957, 7.828], [5.935, 5.935, 9.251], [3.957, 5.935, 10.674], [3.957, 3.957, 12.097], [5.935, 3.957, 13.52], [5.935, 5.935, 14.944], [3.957, 5.935, 16.367], [0.092, 0.014, 17.681], [1.947, 7.883, 19.184], [1.987, 1.995, 20.591], [0.017, 2.102, 22.031], [7.893, 7.897, 23.492], [2.058, 7.886, 24.997], [1.954, 2.016, 26.323], [0.017, 1.989, 27.735], [0.003, 3.943, 17.756], [1.968, 3.987, 19.163], [1.978, 5.918, 20.588], [0.045, 5.814, 21.99], [0.02, 3.977, 23.485], [1.945, 3.988, 24.893], [2.007, 5.9, 26.324], [0.012, 5.923, 27.686], [3.868, 7.872, 17.681], [5.963, 0.001, 19.174], [5.925, 2.085, 20.671], [3.942, 1.992, 22.078], [3.978, 7.904, 23.505], [5.853, 7.882, 24.992], [5.958, 1.97, 26.325], [3.941, 2.008, 27.708], [3.958, 3.993, 17.758], [5.949, 3.963, 19.15], [5.934, 5.835, 20.667], [3.917, 5.922, 22.039], [3.934, 3.967, 23.497], [5.964, 3.988, 24.886], [5.906, 5.939, 26.323], [3.946, 5.899, 27.659], [0.092, 0.014, 29.026], [1.947, 7.883, 30.529], [1.987, 1.995, 31.935], [0.017, 2.102, 33.376], [0.003, 3.943, 29.101], [1.968, 3.987, 30.508], [1.978, 5.918, 31.932], [0.045, 5.814, 33.335], [3.868, 7.872, 29.026], [5.963, 0.001, 30.518], [5.925, 2.085, 32.016], [3.942, 1.992, 33.423], [3.958, 3.993, 29.103], [5.949, 3.963, 30.495], [5.934, 5.835, 32.012], [3.917, 5.922, 33.384]]}, "superlattice_after_relaxing": {"cell_A": [[7.914, 0.0, 0.0], [0.0, 7.914, 0.0], [0.0, 0.0, 34.096]], "symbols": ["Ge", "Ge", "Ge", "Ge", "Ge", "Ge", "Ge", "Ge", "Ge", "Ge", "Ge", "Ge", "Ge", "Ge", "Ge", "Ge", "Ge", "Ge", "Ge", "Ge", "Ge", "Ge", "Ge", "Ge", "Ge", "Ge", "Ge", "Ge", "Ge", "Ge", "Ge", "Ge", "Ge", "Ge", "Ge", "Ge", "Ge", "Ge", "Ge", "Ge", "Ge", "Ge", "Ge", "Ge", "Ge", "Ge", "Ge", "Ge", "Si", "Ge", "Ge", "Ge", "Sn", "Ge", "Ge", "Si", "Si", "Ge", "Si", "Ge", "Si", "Ge", "Si", "Ge", "Ge", "Sn", "Ge", "Ge", "Ge", "Si", "Ge", "Ge", "Ge", "Ge", "Ge", "Ge", "Ge", "Ge", "Si", "Si", "Si", "Ge", "Ge", "Ge", "Si", "Ge", "Si", "Ge", "Ge", "Sn", "Ge", "Ge", "Ge", "Ge", "Ge", "Ge"], "positions_A": [[0.005, -0.001, 0.697], [1.981, 0.002, 2.123], [1.981, 1.967, 3.564], [-0.01, 1.975, 4.967], [-0.005, 0.003, 6.397], [1.98, 0.002, 7.817], [1.984, 1.98, 9.242], [-0.003, 1.978, 10.654], [0.001, 0.001, 12.077], [1.969, -0.0, 13.509], [1.967, 2.002, 14.9], [0.037, 1.999, 16.392], [0.032, 3.958, 0.732], [1.979, 3.957, 2.175], [1.978, 5.949, 3.563], [-0.007, 5.941, 4.973], [-0.002, 3.957, 6.391], [1.981, 3.957, 7.814], [1.983, 5.936, 9.242], [-0.003, 5.937, 10.655], [-0.011, 3.957, 12.07], [1.974, 3.958, 13.467], [1.968, 5.913, 14.904], [0.029, 5.914, 16.385], [3.944, -0.008, 0.673], [5.926, -0.007, 2.103], [5.929, 1.978, 3.528], [3.964, 1.975, 4.972], [3.962, 0.002, 6.398], [5.934, 0.001, 7.818], [5.934, 1.978, 9.236], [3.964, 1.976, 10.668], [3.964, 0.002, 12.102], [5.954, 0.003, 13.522], [5.957, 1.974, 14.963], [3.931, 1.983, 16.325], [3.917, 3.965, 0.716], [5.928, 3.965, 2.106], [5.931, 5.937, 3.541], [3.96, 5.942, 4.974], [3.959, 3.958, 6.39], [5.934, 3.958, 7.816], [5.935, 5.939, 9.236], [3.965, 5.94, 10.668], [3.975, 3.957, 12.087], [5.948, 3.954, 13.53], [5.956, 5.94, 14.95], [3.94, 5.927, 16.319], [0.105, -0.004, 17.711], [1.949, 7.886, 19.218], [1.985, 1.995, 20.621], [0.017, 2.105, 22.059], [7.891, 7.89, 23.507], [2.06, 7.885, 25.014], [1.954, 2.02, 26.335], [0.013, 1.99, 27.737], [0.016, 3.96, 17.801], [1.983, 3.983, 19.19], [1.989, 5.916, 20.609], [0.041, 5.808, 21.994], [0.019, 3.982, 23.499], [1.945, 3.989, 24.903], [2.008, 5.896, 26.336], [0.008, 5.922, 27.686], [3.865, 7.911, 17.721], [5.971, 0.008, 19.193], [5.933, 2.088, 20.694], [3.945, 1.989, 22.095], [3.98, 7.904, 23.523], [5.85, 7.88, 25.009], [5.955, 1.974, 26.335], [3.941, 2.019, 27.724], [3.951, 3.957, 17.749], [5.941, 3.954, 19.157], [5.924, 5.831, 20.672], [3.92, 5.922, 22.061], [3.935, 3.964, 23.51], [5.964, 3.989, 24.896], [5.901, 5.934, 26.332], [3.945, 5.887, 27.67], [0.085, 0.013, 29.02], [1.947, 7.878, 30.505], [1.968, 1.977, 31.916], [0.02, 1.994, 33.392], [-0.004, 3.944, 29.095], [1.936, 3.989, 30.52], [1.953, 5.933, 31.927], [0.049, 5.92, 33.389], [3.865, 7.867, 29.011], [5.953, -0.004, 30.504], [5.935, 2.066, 32.017], [3.927, 1.999, 33.378], [3.959, 3.997, 29.143], [5.974, 3.966, 30.525], [5.952, 5.853, 32.03], [3.901, 5.914, 33.345]]}, "run_times": ["r²SCAN+rVV10 relaxation of a strained layer in VASP, 2 runs (4 to 32 atoms): 183 to 2,084 s each on 16 vCPUs (Intel Xeon).", "r²SCAN and HSE06 levels of a strained layer in VASP, 2 runs (4 to 32 atoms): 183 to 2,904 s each on 16 vCPUs (Intel Xeon).", "r²SCAN levels of a strained layer, without and with spin–orbit coupling, in VASP, 2 runs (4 to 32 atoms): 90 to 618 s each on 16 vCPUs (AMD EPYC).", "r²SCAN relaxation of the superlattice in VASP (96 atoms): 1,925 s on 60 vCPUs (AMD EPYC)."]}